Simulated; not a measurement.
{"formula": "GaAs3O9", "space_group": "Cc", "property": "effective masses", "method": {"name": "r²SCAN without spin–orbit coupling or phonons, as the bare bands' conductivity masses, averaged over each edge's carriers at 300 K", "program": "The DFT code and BoltzTraP2 26.3.1", "known_error": "We have no test on bands as narrow as its holes', whose masses depend strongly on the functional, and whose real carriers often hop as small polarons, while in our tests the electrons' masses of 12 semiconductors were 8% off HSE06's."}, "notes": ["A carrier's mass is the harmonic mean over directions.", "The distance to the next band is the least at one k-point, among the states within 0.1 eV of the edge.", "The remaining notes are on the crystal's structure and ground state.", "The gap in r²SCAN is typically 20 to 30% too narrow, by our tests."], "values": {"electron_mass_mₑ": 0.49, "electron_masses_by_direction_mₑ": {"along b": 0.47, "at 12° from a": 0.49, "at 12° from the normal to the ab plane": 0.52}, "electron_density_of_states_mass_mₑ": 0.48, "effective_density_of_conduction_states_at_300_K_per_cm3": 8.4e+18, "conduction_bottom_at": "Γ", "distance_to_the_next_conduction_band_eV": 1.67, "hole_mass_mₑ": 5.4, "hole_masses_by_direction_mₑ": {"normal to the bc plane": 2.3, "along b": 17, "along c": 17}, "hole_density_of_states_mass_mₑ": 6.4, "effective_density_of_valence_states_at_300_K_per_cm3": 4.1e+20, "valence_top_at": "Γ", "distance_to_the_next_valence_band_eV": 0.05}, "structure": {"cell": {"a": 13.481, "b": 6.665, "c": 9.672, "beta": 126.99}, "sites": [["Ga", "4a", 0, 0.2343, 0], ["As", "4a", 0.1295, 0.104, 0.8167], ["As", "4a", 0.2393, 0.4605, 0.7281], ["As", "4a", 0.3694, 0.0806, 0.6803], ["O", "4a", 0.0122, 0.1046, 0.8276], ["O", "4a", 0.1217, 0.0455, 0.1757], ["O", "4a", 0.1427, 0.3471, 0.7668], ["O", "4a", 0.1495, 0.3823, 0.0697], ["O", "4a", 0.2655, 0.2755, 0.6255], ["O", "4a", 0.2779, 0.0851, 0.0107], ["O", "4a", 0.3628, 0.4584, 0.4154], ["O", "4a", 0.404, 0.0309, 0.3562], ["O", "4a", 0.4819, 0.166, 0.6757]], "relaxed_in": "r²SCAN", "starting_structure": "a calculated one from the Alexandria database"}, "ground_state": {"method": "r²SCAN", "program": "dft", "energy_above_hull_meV_per_atom": 34, "magnetic_order": "none"}, "run_times": {"this_property": ["r²SCAN single point with band energies, 5 runs (26 atoms, 36 k-points): from 18 s (bands at 55 k-points) to 88 s (bands at 320 k-points) on 16 vCPUs (AMD EPYC), summing to 4.9 min.", "BoltzTraP2, band interpolation and Boltzmann transport (26 atoms, 7 bands, 566 irreducible k-points): 6 s on 4 vCPUs (AMD EPYC).", "Together these used 79 vCPU-minutes."]}}